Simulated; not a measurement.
{"formula": "AgInTeSe", "space_group": "R3m", "property": "surface energy and work function", "of": {"face": "(1 0 -1 1)", "terminations": ["half a plane of Ag, with Se at 0.48 Å beneath it as cut", "half a plane of Ag, with Te at 1.40 Å beneath it as cut"]}, "method": {"name": "r²SCAN+rVV10 on a slab", "program": "dft"}, "notes": ["The cut leaves half of one plane on each side, and a face that ends in a whole plane can have very different values.", "The cut breaks 4.6 Ag–Te (2.68 Å), 3.1 In–Se (2.75 Å) and 1.5 Ag–Se (2.71 Å) bonds per nm², for the two new faces together.", "The slab's two sides differ, so its energy and stress are their means, and any pair of numbers is in the order of the terminations.", "The slab is bare and stoichiometric. A learned potential (PET-OMat) chose its cut and starting positions, from which r²SCAN+rVV10 relaxed it, with its middle held.", "The values leave out spin–orbit coupling.", "The remaining notes are on the crystal's structure and ground state.", "r²SCAN+rVV10 puts Cu's and Ag's filled d levels too high, so such a compound's gap is typically 0.6 to 1.1 eV too narrow, and can close."], "caution": "Some of these results are doubtful; see the notes after them.", "structure": {"cell": {"a": 4.46, "c": 21.423}, "sites": [["Ag", "3a", 0, 0, 0], ["In", "3a", 0, 0, 0.4951], ["Te", "3a", 0, 0, 0.3678], ["Se", "3a", 0, 0, 0.8734]], "relaxed_in": "r²SCAN+rVV10", "starting_structure": "a calculated one from the Alexandria database", "slab": {"atoms": 32, "thickness_A": 15.2, "surface_cell": {"a": 7.59, "b": 8.92, "gamma": 72.9}}}, "values": {"mean_surface_energy_J_per_m2": null, "work_function_eV": null}, "ground_state": {"method": "r²SCAN+rVV10", "program": "dft", "energy_above_hull_meV_per_atom": 105, "magnetic_order": "none"}, "notes_on_the_results": {"notes": ["More than 3.5 Å below the face, neighbouring atoms move 0.8 Å against each other as the slab relaxes, so it may no longer be a piece of this crystal. So its figures are unreliable, and none is given as a value.", "The remaining notes are on the crystal's structure and ground state.", "Another structure of this formula, one from the Materials Project in space group I2_12_12_1, lies 93 meV per atom below the crystal.", "Spin–orbit coupling takes the ground state's density of states at the Fermi level from 0.23 to 0.17 per eV per atom."], "on_the_method": {"known_error": "None applies, since it gives no value."}}, "run_times": {"this_property": ["The learned potential PET-OMat, first guess at the structure, which DFT may not use (4 atoms): 12 s on 4 vCPUs (AMD EPYC).", "The learned potential PET-OMat, screening and relaxations of candidate slabs, 3 runs (at most 112 atoms): from 36 s (1 face) to 4.5 min (12 faces) on 16 vCPUs (AMD EPYC), summing to 6.0 min.", "r²SCAN+rVV10 relaxation in a fixed cell, 5 runs (cell with vacuum): from 11 s (8 atoms, 81 k-points, 5 steps) to 4.6 min (32 atoms, 25 k-points, 7 steps) on 16 vCPUs (Intel Xeon), summing to 14 min.", "r²SCAN+rVV10 single point, 4 runs: from 30 s (8 atoms, 169 k-points, cell with vacuum) to 2.8 min (4 atoms, 1,872 k-points) on 4 vCPUs (Intel Xeon), summing to 7.2 min.", "r²SCAN+rVV10 single point, 5 runs: from 78 s (8 atoms, 1,008 k-points) to 4.5 min (32 atoms, 56 k-points, cell with vacuum) on 16 vCPUs (Intel Xeon), summing to 13 min.", "Together these used 9.1 vCPU-hours.", "These runs were for 5 cuts of its faces together."]}}